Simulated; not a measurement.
{"formula": "Fe10O11F9", "space_group": "Pm", "property": "band gap", "method": {"name": "HSE06, without phonons or spin–orbit coupling", "program": "dft", "known_error": "In our tests on 44 magnetic insulators of 3d metals, HSE06 missed the measured gap, mostly an edge of absorption, by 0.7 eV on average, and was usually too wide."}, "notes": ["The least direct gap is taken within one spin.", "HSE06's band edges were sought on its k-mesh, at points where the ground state's bands lie at or near their edges, and where its own levels pointed to a narrower gap. So a place that symmetry doesn't fix is usually taken from those bands, and is only rough.", "Coordinates of k are in the reciprocal axes of the conventional cell.", "The remaining notes are on the crystal's structure and ground state.", "r²SCAN+U can choose the wrong magnetic order, or give one to a crystal that really has none."], "caution": "The crystal's structure or ground state is in some doubt; see the notes after the results.", "structure": {"cell": {"a": 4.651, "b": 15.074, "c": 4.684, "beta": 92.37}, "sites": [["Fe", "1a", 0, 0, 0], ["Fe", "1b", 0.4528, 0.5, 0.4897], ["Fe", "2c", 0.4142, 0.1022, 0.5062], ["Fe", "2c", 0.4113, 0.3081, 0.5136], ["Fe", "2c", 0.9514, 0.3964, 0.9842], ["Fe", "2c", 1.0004, 0.1995, 0.0018], ["O", "1a", 0.2644, 0, 0.3104], ["O", "2c", 0.1441, 0.302, 0.8062], ["O", "2c", 0.1566, 0.1004, 0.8069], ["O", "2c", 0.2495, 0.4083, 0.2996], ["O", "2c", 0.2632, 0.204, 0.3128], ["O", "2c", 0.6421, 0.4072, 0.6842], ["F", "1a", 0.6586, 0, 0.7065], ["F", "1b", 0.1429, 0.5, 0.7999], ["F", "1b", 0.7532, 0.5, 0.1791], ["F", "2c", 0.655, 0.202, 0.7091], ["F", "2c", 0.7516, 0.3006, 0.1968], ["F", "2c", 0.7611, 0.1009, 0.2018]], "relaxed_in": "r²SCAN+U (U = 2.5 eV on Fe)", "starting_structure": "a calculated one from the Materials Project"}, "values": {"band_gap_eV": 1.9, "gap_type": "between opposite spins", "valence_top_at": "near k = (0.27, 0.04, 0.27)", "conduction_bottom_at": "near k = (0.17, 0.5, 0.17)", "least_direct_gap_eV": 2.03, "least_direct_gap_at": "zone-boundary point k = (0, 0.5, 0.5)", "sizes_of_the_largest_moments_within_atomic_spheres_μB": {"Fe": 3.96, "O": 0.14}}, "ground_state": {"method": "r²SCAN+U", "program": "dft", "energy_above_hull_meV_per_atom": 34, "band_gap_eV": 0.91, "magnetic_order": "ferrimagnetic", "kind_of_order_is_decided_in_this_method": false}, "notes_on_the_results": {"notes": ["The valence top is in the majority spin, and the conduction bottom in the other.", "At their nearest, the two edges' k-points lie 0.28 Å⁻¹ apart.", "The remaining notes are on the crystal's structure and ground state.", "The magnetic order is undecided, since the lowest states are too close to rank with confidence.", "The gap depends on the order: in r²SCAN+U and on the same k-points, another state, with opposed spins and no net moment, has a gap that is 0.18 eV wider."]}, "run_times": {"this_property": ["HSE06 single point with band energies (30 atoms, 24 k-points, bands at 10 k-points, spin-polarised): 96 s on 16 vCPUs (AMD EPYC)."]}}